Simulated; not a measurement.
{"formula": "Sr2LaGaO5", "space_group": "Fmmm", "property": "self-trapping of a carrier as a small polaron", "of": {"carrier": "electron"}, "method": {"name": "r²SCAN supercell at one k-point, searched from several distortions in PBEsol, with the carrier's self-interaction avoided by taking its energy from an orbital of the distorted, neutral cell and its forces from a run with a twentieth of it, and corrected for the cell's size", "program": "VASP 6.6.1, with our DFT code for the permittivities, and pydefect 0.10.1 for the correction", "known_error": "In 34 cases in oxides and halides, of which only three were free holes, it agreed with measurement on whether a carrier traps itself."}, "notes": ["The supercell has 72 atoms, and its images lie 9.7 Å apart. In that cell, at one mean-value k-point, away from Γ, VASP relaxed two starting distortions with PBEsol, and then with r²SCAN the lowest that stayed localised. In r²SCAN, at that k-point, the undistorted cell's lowest empty orbital is 79% on La, 12% on O and 5% on Sr, counting only what lies within spheres about the atoms, which would miss much of it if it is s-like. The electron's level is the energy of the lowest empty orbital of the distorted, neutral cell.", "The remaining notes are on the crystal's structure and ground state.", "The gap in r²SCAN is typically 20 to 30% too narrow, by our tests."], "caution": "Some of these results are doubtful; see the notes after them.", "structure": {"cell": {"a": 9.583, "b": 9.702, "c": 11.353}, "sites": [["Sr", "8f", 0.25, 0.25, 0.25], ["Sr", "8g", 0.1734, 0, 0], ["La", "8h", 0, 0.3208, 0], ["Ga", "8i", 0, 0, 0.2486], ["O", "8e", 0.25, 0.25, 0], ["O", "16m", 0, 0.1474, 0.1463], ["O", "16n", 0.1429, 0, 0.356]], "relaxed_in": "r²SCAN", "starting_structure": "a calculated one from the Materials Project"}, "values": {"trapping_energy_eV": null}, "ground_state": {"method": "r²SCAN", "program": "our DFT code", "energy_above_hull_meV_per_atom": 4, "magnetic_order": "none"}, "notes_on_the_results": {"notes": ["Self-trapping energy: not settled, since the electron is bound by 0.63 eV on La, whose empty 4f levels r²SCAN puts too low, so neither the site nor the energy can be trusted.", "In the lowest state whose relaxation finished in r²SCAN, the electron traps itself and gains 0.63 eV over a free one at the conduction-band bottom, and its level lies 1.51 eV below that edge. These numbers, and the structure below, are only for information and may be wrong.", "The carrier is shared by two La, which close from 3.47 to 3.32 Å and hold 43% of its orbital each.", "These energies already include pydefect's correction for the cell's small size, mostly for the ions' polarisation beyond it. It lowers the electron's energy by 0.43 eV and deepens its level by 0.87 eV, but those parts depend on the supercell. The correction uses a high-frequency permittivity of 3.9, and a static permittivity of 36 to 53 by axis."]}, "run_times": {"this_property": ["Our DFT code, r²SCAN single point (18 atoms, 32 k-points): 14 s on 4 vCPUs (Intel Xeon).", "Our DFT code, r²SCAN DFPT Γ-point phonons, permittivity and Born charges with their ground state (18 atoms, 32 k-points, further k-points of its own for the field's response): 35 s on 16 vCPUs (AMD EPYC).", "pydefect, finite-size charge corrections, 3 runs: 3 to 4 s each on 4 vCPUs (Intel Xeon), summing to 11 s."]}}